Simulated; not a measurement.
{"formula": "BaCu2SnS4", "space_group": "C2", "property": "refractive index and optical absorption", "method": {"name": "r²SCAN by independent particles, moved to HSE06's gap, without excitons, local fields, phonons or spin–orbit coupling", "program": "dft", "known_error": "In our tests on 54 crystals with direct gaps over 1.2 eV, it missed the refractive index measured below the gap by 3% on average, while Abbe numbers were about a quarter too high, and absorption near the edge was often only half the measured."}, "notes": ["The onsets share the error of HSE06's gap. In our tests on 80 compounds of Cu or Ag, HSE06 missed the measured gap by 0.35 eV on average, and was usually too narrow.", "The remaining notes are on the crystal's structure and ground state.", "r²SCAN puts Cu's and Ag's filled d levels too high, so such a compound's gap is typically 0.6 to 1.1 eV too narrow, and can close."], "values": {"refractive_index_at_long_wavelengths": 2.45, "electronic_permittivity": 6.03, "refractive_index_at_589_nm": 2.77, "refractive_index_at_589_nm_by_polarisation": {"at 55° from c": 2.4, "at 14° from a": 2.85, "along b": 3.01}, "birefringence_at_long_wavelengths": 0.34, "birefringence_at_589_nm": 0.616, "abbe_number": null, "onset_of_direct_absorption_at_1_per_μm_eV": 2.19, "onset_above_band_gap_eV": 0.06, "onset_of_direct_absorption_at_10_per_μm_eV": 2.67, "direct_absorption_at_589_nm_per_μm": 0, "efficiency_of_an_ideal_solar_cell_0.5_μm_thick_by_direct_absorption_percent": 18.2}, "measured": ["Measured on Cu2BaSnS4 (trigonal P31): electronic permittivity 4.8 (film, spectroscopic ellipsometry)."], "structure": {"cell": {"a": 10.816, "b": 6.32, "c": 7.514, "beta": 131.18}, "sites": [["Ba", "2a", 0, 0, 0], ["Cu", "4c", 0.2003, 0.9423, 0.6227], ["Sn", "2b", 0, 0.505, 0.5], ["S", "4c", 0.1715, 0.7397, 0.8357], ["S", "4c", 0.1765, 0.2696, 0.4968]], "relaxed_in": "r²SCAN", "starting_structure": "a calculated one from the Alexandria database"}, "ground_state": {"method": "r²SCAN", "program": "dft", "energy_above_hull_meV_per_atom": 29, "magnetic_order": "none"}, "notes_on_the_results": {"notes": ["Every transition is moved up by 0.86 eV, which makes the least direct gap 2.15 eV, as in HSE06. The band gap in HSE06 is 2.13 eV, and without phonons nothing is absorbed between the two.", "The transition across r²SCAN's least direct gap, at Γ, is weak: its Kane energy 2|p|²/m is 0.96 eV, as a mean over polarisations. The first transition at that point whose mean Kane energy is 1 eV or more lies 2.24 eV higher.", "Some polarisation reaches 1 per μm at 2.16 eV, and at 2.60 eV all of them do, a spread of 0.44 eV. The first polarisation lies along b and the last at 57° from c, 90° apart.", "Up to 9 eV, the mean ε₂, smoothed by 0.1 eV, has peaks of 4.5 at 3.3 eV, 6.5 at 5.5 eV and 7.5 at 6.9 eV.", "The mean index rises by 0.3036 from 656 to 486 nm, for an Abbe number of 5.8, which doesn't count, since the crystal absorbs at or near those wavelengths.", "Sunlight (AM1.5G) offers 12.0 mA/cm² above the band gap of 2.13 eV, of which a film 500 nm thick on a mirror, with no reflection at its front, absorbs 10.8. With only the radiative loss of a perfect absorber with that gap, a film's efficiency would be 18.2%.", "The remaining notes are on the crystal's structure and ground state.", "The crystal lies 29 meV per atom above another structure of this formula, one from the Materials Project in space group P3_121."]}, "run_times": {"this_property": ["HSE06 single point with band energies (8 atoms, 100 k-points, bands at 3 k-points): 22 s on 16 vCPUs (AMD EPYC).", "r²SCAN single point with independent-particle optics (8 atoms, 96 k-points, 48-point k-mesh for the optics, 84 bands, k·p interpolation between the k-points): 36 s on 4 vCPUs (AMD EPYC).", "r²SCAN single point with independent-particle optics (8 atoms, 96 k-points, 1 k-point for the optics, 18 empty bands): 19 s on 4 vCPUs (AMD EPYC).", "Together these used 9.5 vCPU-minutes."]}}